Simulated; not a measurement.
{"formula": "SrPdIrO6", "space_group": "P-31c", "property": "infrared spectrum", "method": {"name": "r²SCAN, from the harmonic vibrations at Γ and the Born charges, with those charges from Berry phases, and with the electronic permittivity in HSE06", "program": "dft", "known_error": "In our tests of r²SCAN on 200 measured infrared and Raman lines of 41 crystals, half of the frequencies were within 1.6% and nine in ten within 7%, soft ones worst, but no intensity was compared with a measurement; none of those tests was on a magnet."}, "notes": ["In our tests HSE06's electronic permittivity was 5% below the measured one in MnO, and 7 to 25% below PBEsol+U's in four oxides.", "By symmetry, the optical modes are 3A1g + 8Eg, seen in Raman spectra alone; 5A2u + 9Eu, seen in infrared spectra alone; and 4A1u + 5A2g, seen in neither.", "Only a few kinds of bond are examined in naming a mode's motion, so it may also stretch others.", "The lines are at their harmonic, transverse frequencies. Stability away from Γ wasn't calculated. Intensities are areas, averaged over directions and for a mole of the formula as it's written. A relative one has the largest as 100, and is null where symmetry forbids the line. Brackets give the direction of the field that is absorbed. Only the main shares of the kinetic energy are given.", "The values leave out spin–orbit coupling.", "The remaining notes are on the crystal's structure and ground state.", "The magnetic orders were compared without spin–orbit coupling, which is strong on Ir, and can change which is lowest.", "r²SCAN can choose the wrong magnetic order, or give one to a crystal that really has none."], "caution": "The crystal's structure or ground state is in some doubt; see the notes after the results.", "structure": {"cell": {"a": 5.199, "c": 10.728}, "sites": [["Sr", "2b", 0, 0, 0], ["Pd", "2c", "1/3", "2/3", 0.25], ["Ir", "2d", "2/3", "1/3", 0.25], ["O", "12i", 0.0093, 0.3746, 0.6504]], "relaxed_in": "r²SCAN", "starting_structure": "a calculated one from the Alexandria database"}, "values": {"infrared_active_lines": 14, "strongest_line_cm-1": 504, "its_intensity_km_per_mol": 5097, "total_intensity_km_per_mol": 8099, "highest_polar_longitudinal_frequency_cm-1": 678, "lines": [{"frequency_cm-1": 57, "symmetry": "Eg", "relative_intensity": null, "raman_active": true, "kinetic_energy": "Ir 50%, Pd 27%, O 24%"}, {"frequency_cm-1": 84, "symmetry": "A2g", "relative_intensity": null, "raman_active": false, "kinetic_energy": "Ir 53%, O 25%, Pd 22%"}, {"frequency_cm-1": 109, "symmetry": "Eu (⊥ c)", "relative_intensity": 0, "raman_active": false, "kinetic_energy": "Sr 99%"}, {"frequency_cm-1": 123, "symmetry": "Eu (⊥ c)", "relative_intensity": 3, "raman_active": false, "kinetic_energy": "Sr 81%"}, {"frequency_cm-1": 126, "symmetry": "A2u (∥ c)", "relative_intensity": 4, "raman_active": false, "kinetic_energy": "Sr 62%, O 31%"}, {"frequency_cm-1": 180, "symmetry": "A1u", "relative_intensity": null, "raman_active": false, "kinetic_energy": "Sr 99%"}, {"frequency_cm-1": 182, "symmetry": "A2u (∥ c)", "relative_intensity": 0, "raman_active": false, "kinetic_energy": "Ir 48%, Pd 39%"}, {"frequency_cm-1": 183, "symmetry": "A2g", "relative_intensity": null, "raman_active": false, "kinetic_energy": "Pd 50%, Ir 37%"}, {"frequency_cm-1": 223, "symmetry": "Eu (⊥ c)", "relative_intensity": 0, "raman_active": false, "kinetic_energy": "O 94%"}, {"frequency_cm-1": 234, "symmetry": "Eg", "relative_intensity": null, "raman_active": true, "kinetic_energy": "O 90%"}, {"frequency_cm-1": 242, "symmetry": "A2u (∥ c)", "relative_intensity": 0, "raman_active": false, "kinetic_energy": "O 69%, Sr 16%"}, {"frequency_cm-1": 243, "symmetry": "A2g", "relative_intensity": null, "raman_active": false, "kinetic_energy": "O 87%"}, {"frequency_cm-1": 283, "symmetry": "Eu (⊥ c)", "relative_intensity": 1, "raman_active": false, "kinetic_energy": "Ir 39%, Pd 36%, O 24%"}, {"frequency_cm-1": 285, "symmetry": "Eg", "relative_intensity": null, "raman_active": true, "kinetic_energy": "Ir 37%, Pd 37%, O 26%"}, {"frequency_cm-1": 309, "symmetry": "Eu (⊥ c)", "relative_intensity": 2, "raman_active": false, "kinetic_energy": "O 84%, Pd 16%"}, {"frequency_cm-1": 316, "symmetry": "Eg", "relative_intensity": null, "raman_active": true, "kinetic_energy": "O 87%"}, {"frequency_cm-1": 321, "symmetry": "A1u", "relative_intensity": null, "raman_active": false, "kinetic_energy": "O 100%"}, {"frequency_cm-1": 329, "symmetry": "A1g", "relative_intensity": null, "raman_active": true, "kinetic_energy": "O 100%"}, {"frequency_cm-1": 504, "symmetry": "Eu (⊥ c)", "relative_intensity": 100, "raman_active": false, "kinetic_energy": "O 82%, Pd 15%", "motion": "stretches Pd–O"}, {"frequency_cm-1": 508, "symmetry": "Eg", "relative_intensity": null, "raman_active": true, "kinetic_energy": "O 83%", "motion": "stretches Pd–O"}, {"frequency_cm-1": 516, "symmetry": "A2g", "relative_intensity": null, "raman_active": false, "kinetic_energy": "O 91%", "motion": "stretches Pd–O"}, {"frequency_cm-1": 518, "symmetry": "A2u (∥ c)", "relative_intensity": 0, "raman_active": false, "kinetic_energy": "O 91%", "motion": "stretches Pd–O"}, {"frequency_cm-1": 536, "symmetry": "Eu (⊥ c)", "relative_intensity": 4, "raman_active": false, "kinetic_energy": "O 99%", "motion": "stretches Pd–O"}, {"frequency_cm-1": 537, "symmetry": "Eg", "relative_intensity": null, "raman_active": true, "kinetic_energy": "O 99%", "motion": "stretches Pd–O"}, {"frequency_cm-1": 570, "symmetry": "A1u", "relative_intensity": null, "raman_active": false, "kinetic_energy": "O 99%", "motion": "stretches Pd–O"}, {"frequency_cm-1": 570, "symmetry": "A1g", "relative_intensity": null, "raman_active": true, "kinetic_energy": "O 100%", "motion": "stretches Pd–O"}, {"frequency_cm-1": 574, "symmetry": "Eu (⊥ c)", "relative_intensity": 0, "raman_active": false, "kinetic_energy": "O 98%", "motion": "stretches Ir–O"}, {"frequency_cm-1": 582, "symmetry": "Eg", "relative_intensity": null, "raman_active": true, "kinetic_energy": "O 97%", "motion": "stretches Ir–O"}, {"frequency_cm-1": 583, "symmetry": "A2u (∥ c)", "relative_intensity": 16, "raman_active": false, "kinetic_energy": "O 81%", "motion": "stretches Ir–O"}, {"frequency_cm-1": 600, "symmetry": "Eu (⊥ c)", "relative_intensity": 28, "raman_active": false, "kinetic_energy": "O 93%", "motion": "stretches Ir–O"}, {"frequency_cm-1": 612, "symmetry": "Eg", "relative_intensity": null, "raman_active": true, "kinetic_energy": "O 94%", "motion": "stretches Ir–O"}, {"frequency_cm-1": 655, "symmetry": "A2g", "relative_intensity": null, "raman_active": false, "kinetic_energy": "O 84%", "motion": "stretches Ir–O"}, {"frequency_cm-1": 689, "symmetry": "A1u", "relative_intensity": null, "raman_active": false, "kinetic_energy": "O 100%", "motion": "stretches Ir–O"}, {"frequency_cm-1": 699, "symmetry": "A1g", "relative_intensity": null, "raman_active": true, "kinetic_energy": "O 100%", "motion": "stretches Ir–O"}]}, "ground_state": {"method": "r²SCAN", "program": "dft", "energy_above_hull_meV_per_atom": 0, "magnetic_order": "antiferromagnetic"}, "notes_on_the_results": {"notes": ["The Born charges, as means over directions and each element's atoms, are 3.00 for Sr, 3.67 for Pd, 5.68 for Ir and −2.06 for O. A line's dipole needn't follow from the mean Born charges, since their principal values run from 2.52 to 3.96 for Sr, from 1.09 to 4.96 for Pd, from 3.09 to 6.98 for Ir and from −3.75 to −0.65 for O.", "The remaining notes are on the crystal's structure and ground state.", "Without a U, the gap in r²SCAN of a compound with moments on an open d shell can be several times too narrow."]}, "run_times": {"this_property": ["r²SCAN finite-difference Γ-point phonons with their ground state (18 atoms, 108 k-points, spin-polarised): 4.2 min on 16 vCPUs (AMD EPYC).", "r²SCAN single point with Berry-phase polarisation, 10 runs (18 atoms, 196 k-points, spin-polarised): 14 to 42 s each on 16 vCPUs (AMD EPYC), summing to 5.7 min.", "HSE06 single point (18 atoms, 48 k-points, spin-polarised): 60 s on 16 vCPUs (AMD EPYC).", "HSE06 DFPT permittivity and Born charges with their ground state (18 atoms, 48 k-points, further k-points of its own for the field's response, spin-polarised): 6.0 min on 32 vCPUs (AMD EPYC).", "Together these used 6.1 vCPU-hours."]}}